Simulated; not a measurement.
{"formula": "Sr3NiRh2O9", "space_group": "P-3m1", "property": "plasma frequency and Fermi velocity", "method": {"name": "r²SCAN+U (U = 2.4 eV on Ni)", "program": "The DFT code and BoltzTraP2 26.3.1", "known_error": "In our tests on 28 metals, its plasma frequencies missed the measured ones by 13% in the median and were mostly too high, most of all in the magnets Fe and FeSn, at 1.7 and 2.6 times the measured."}, "notes": ["BoltzTraP2 interpolated the bands from 131 irreducible k-points. The sums over the Fermi surface are at 300 K, without spin–orbit coupling. The plasma frequency is Drude's, unscreened. All electrons are taken to have one mean free path λ, which isn't calculated. Correlations that make electrons heavier are left out.", "These figures depend on the U, and this method can leave a real Mott insulator metallic.", "These are the figures of the magnetic order that is given, and can change much with that order.", "The remaining notes are on the crystal's structure and ground state.", "r²SCAN+U can choose the wrong magnetic order, or give one to a crystal that really has none."], "caution": "The crystal's structure or ground state is in some doubt; see the notes after the results.", "values": {"plasma_frequency_eV": 1.6, "rms_fermi_velocity_1e5_m_per_s": 2.01, "resistivity_times_mean_free_path_1e-16_ohm_m2": 41.7, "lowest_plasma_frequency_eV": 1.09, "highest_plasma_frequency_eV": 1.79, "resistivity_times_mean_free_path_along_best_axis_1e-16_ohm_m2": 33.5, "resistivity_times_mean_free_path_along_worst_axis_1e-16_ohm_m2": 81.6, "spin_polarisation_of_current_percent": -100}, "structure": {"cell": {"a": 5.543, "c": 6.809}, "sites": [["Sr", "1a", 0, 0, 0], ["Sr", "2d", "1/3", "2/3", 0.3421], ["Ni", "1b", 0, 0, 0.5], ["Rh", "2d", "1/3", "2/3", 0.8317], ["O", "3e", 0.5, 0, 0], ["O", "6i", 0.1701, 0.8299, 0.6715]], "relaxed_in": "r²SCAN+U (U = 2.4 eV on Ni)", "starting_structure": "a calculated one from the Alexandria database"}, "ground_state": {"method": "r²SCAN+U", "program": "dft", "energy_above_hull_meV_per_atom": 6, "magnetic_order": "ferromagnetic"}, "notes_on_the_results": {"notes": ["The plasma frequency is 1.79 eV in the ab plane and 1.09 along c, with a root mean square of 1.60.", "The resistivity times λ is 33.5 × 10⁻¹⁶ Ω m² in the ab plane and 81.6 along c, with a harmonic mean of 41.7.", "The mean plasma frequency is 0.00 eV for the majority spin and 1.60 eV for the minority spin, which add in squares. In these sums the two spins have 0.00 and 0.29 states per eV and atom. With one relaxation time, the current's spin polarisation is 100%, in favour of the minority spin.", "The remaining notes are on the crystal's structure and ground state.", "The Rh ions lie on a symmetry axis and, by a rough count from the net moment, may have their d level partly filled, and no run started from a Jahn–Teller distortion that alternates from ion to ion. So r²SCAN+U could have missed a gap that needs such a distortion, or an order of the orbitals or charges.", "The crystal comes out as a metal with its U, which suits insulators: a U favours moments, and an order of charges or orbitals that would open a gap can be missed.", "The ground state leaves out spin–orbit coupling, which is strong on Rh, and can change or remove the moments, and with them the order and any gap."]}, "run_times": {"this_property": ["r²SCAN+U single point with band energies, 3 runs (15 atoms, 1,152 k-points, spin-polarised): from 24 s (bands at 131 k-points) to 73 s (bands at 320 k-points) on 16 vCPUs (AMD EPYC), summing to 2.1 min.", "BoltzTraP2, band interpolation and Boltzmann transport, 2 runs (15 atoms, 8 bands): 4 s (60 irreducible k-points) and 4 s (131 irreducible k-points) on 4 vCPUs (AMD EPYC).", "Together these used 35 vCPU-minutes."]}}